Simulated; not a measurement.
{"formula": "CuAs2O6", "space_group": "C2/m", "property": "refractive index and optical absorption", "method": {"name": "r²SCAN by independent particles, moved to HSE06's gap, without excitons, local fields, phonons or spin–orbit coupling", "program": "dft", "known_error": "We have no test on magnets, and in our tests on 54 other crystals with direct gaps over 1.2 eV, it missed the refractive index measured below the gap by 3% on average."}, "notes": ["The onsets share the error of HSE06's gap. In our tests on nine magnetic oxides of copper, HSE06's gap was always wider than the measured one, by 1.4 eV on average.", "The remaining notes are on the crystal's structure and ground state.", "r²SCAN can choose the wrong magnetic order, or give one to a crystal that really has none."], "caution": "Some of these results are doubtful; see the notes after them.", "values": {"refractive_index_at_long_wavelengths": 1.94, "electronic_permittivity": 3.75, "refractive_index_at_589_nm": 1.97, "refractive_index_at_589_nm_by_polarisation": {"at 35° from a": 1.88, "at 41° from c": 2.01, "along b": 2.02}, "birefringence_at_long_wavelengths": 0.121, "birefringence_at_589_nm": 0.14, "abbe_number": 36, "onset_of_direct_absorption_at_1_per_μm_eV": 4.3, "onset_above_band_gap_eV": 0.66, "onset_of_direct_absorption_at_10_per_μm_eV": 4.53, "direct_absorption_at_589_nm_per_μm": 0, "efficiency_of_an_ideal_solar_cell_0.5_μm_thick_by_direct_absorption_percent": 0.2}, "structure": {"cell": {"a": 4.89, "b": 8.124, "c": 4.526, "beta": 96.08}, "sites": [["Cu", "2a", 0, 0, 0], ["As", "4h", 0, 0.334, 0.5], ["O", "4i", 0.3878, 0, 0.7229], ["O", "8j", 0.1623, 0.1807, 0.2749]], "relaxed_in": "r²SCAN", "starting_structure": "a calculated one, made by putting other elements into a structure from the Materials Project or the Crystallography Open Database and relaxing it with the learned potential PET-OMat"}, "ground_state": {"method": "r²SCAN", "program": "dft", "energy_above_hull_meV_per_atom": 0, "magnetic_order": "antiferromagnetic"}, "notes_on_the_results": {"notes": ["Every transition is moved up by 2.76 eV, which makes the least direct gap 3.69 eV, as in HSE06. The band gap in HSE06 is 3.65 eV, and without phonons nothing is absorbed between the two.", "The transition across r²SCAN's least direct gap is forbidden or nearly so: its Kane energy 2|p|²/m is under 0.01 eV. No transition at that point up to 3.0 eV higher has a mean Kane energy of 1 eV.", "Direct absorption that is under 1 per μm, but can still matter in a thick piece, begins at the least direct gap of 3.69 eV.", "The polarisations' onsets lie close together: their spread, from where one reaches 1 per μm to where all do, is 0.04 eV.", "Up to 11 eV, the mean ε₂, smoothed, has peaks of 2.4 at 4.9 eV, 1.2 at 6.3 eV, 2.1 at 7.0 eV and 2.0 at 8.6 eV.", "The shift exceeds the gap that it corrects, so the strength of the absorption near the edge is uncertain. Where that absorption is strong, the index is uncertain too, even at long wavelengths. In a magnet one shift for all transitions is crude, and those within an ion's own shell, which colour many such crystals, are missing.", "The remaining notes are on the crystal's structure and ground state.", "The crystal's relaxation began in space group P-31m with 9 atoms in the primitive cell, and didn't keep that symmetry.", "Learned potentials relaxed some other structures of this formula and put them higher, and DFT didn't calculate them, so one may still be lower.", "Against the structure on which the magnetic orders were first compared, the lowest one's relaxation strains the crystal by up to 6.8% and shifts atoms by up to 0.12 Å.", "Without a U, the gap in r²SCAN of a compound with moments on an open d shell can be several times too narrow."]}, "run_times": {"this_property": ["HSE06 single point with band energies (18 atoms, 40 k-points, bands at 7 k-points, spin-polarised): 34 s on 16 vCPUs (AMD EPYC).", "r²SCAN single point with independent-particle optics, 2 runs (18 atoms, 224 k-points, spin-polarised): 22 s (1 k-point for the optics, 23 empty bands) and 8.1 min (44 empty bands) on 16 vCPUs.", "Together these used 2.4 vCPU-hours."]}}